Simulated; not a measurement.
{"fragment": "OBO", "formula": "BO2", "face": "Rh(111)", "about": "Part of a survey of atoms and small clusters of C, B, Si and P, some with N or O, which a precursor or co-reactant might leave in the thermal atomic layer deposition of Rh on itself. The slab was cut from the crystal at rev-vdW-DF2's lattice (a = 3.811 Å), and is 6.6 Å thick, with its lowest 50% of atoms held. In rev-vdW-DF2's tests of this slab with Cl, CO and an adatom, a finer k-mesh than the energies' moved an energy of adsorption by up to 0.01 eV (0.6%), a wider cell (where the site was the same) by 0.04 eV (2.1%), and more held layers by 0.06 eV (3.0%), where the percentages are of those energies' mean size. The clean slab has no moment in rev-vdW-DF2, but r²SCAN+rVV10 has a magnetic state that is 3 meV an atom lower, which isn't used.", "method": "Plane-wave PAW DFT. rev-vdW-DF2 made the structures and vibrations, from starts that learned potentials proposed, and r²SCAN+rVV10, optB88-vdW and RPBE are single points on those structures. optB88-vdW is close kin to rev-vdW-DF2, so their agreement shows little, and RPBE has no dispersion, so it binds large fragments too weakly. A star marks what is adsorbed. Each fragment is alone in its cell on a clean face, where a film that grows is crowded and rough. Energies are electronic, with no zero-point energy unless they say so. The slab is Rh64, with its lowest 32 atoms held, in a cell of 1.01 nm² by 22.5 Å, with a dipole correction. Its k-mesh is 2×2 shifted for structures and 3×3 shifted for energies, which are extrapolated from a Gaussian smearing of 0.2 eV. Each energy had a search for lower electronic states. rev-vdW-DF2's also tested for a magnet, and the other methods have spin only where it found one. Free molecules and solids were relaxed in rev-vdW-DF2 too, in cells and meshes of their own, and each method has one cutoff for them and the slab. Atoms count as bonded within 1.22 times the sum of their covalent radii plus 0.1 Å, and hollows of different stacking aren't told apart. Wavenumbers are with the slab held still, so by the reduced mass the stretch of a bond to one of its atoms is too low, by up to about half where that atom is much the lighter.", "search": "The learned potential PET-MAD relaxed 112 starts, which were made by docking it at random sites. It then tried 64 changes to the lowest. Another learned potential relaxed 144 more starts. DFT relaxed 3 of the proposed structures.", "known_errors": ["Against 9 binding energies of H, O and small molecules on Ru, Rh and Ir, derived from measurements, the mean absolute error was 0.33 eV (29% of the mean size) in rev-vdW-DF2, 0.49 (43%) in r²SCAN+rVV10, 0.33 (29%) in optB88-vdW and 0.29 (25%) in RPBE. In rev-vdW-DF2, all of them were too strong. RPBE's error is mostly that of NH₃ and two alkanes, which it binds too weakly or not at all. In rev-vdW-DF2, 7 differences between them of over 0.2 eV (0.61 on average) were 25% off, and 100% had the right sign. So rev-vdW-DF2 missed our pass mark (0.2 eV and 25%, with differences under 50% off and 85% right in sign). Trends between faces are barely tested. No measured case had a halogen, a precursor or a large ligand, or was on Mo or a compound.", "No measured case had B, Si, P, a bare cluster or a C–C scission, and the error in an energy of formation grows with each atom.", "A random 75 early fragments were searched again, about three times as hard and from another seed. In rev-vdW-DF2 that found a state over 0.1 eV lower (3% of a mean formation energy) in 6 of them, by at most 0.8 eV. The larger ones among them had had about 50 to 65 starts on PET-MAD, where later ones have 112."], "formation_energy_eV": {"reaction": "2 H2O(g) + BH3(g) → OBO* + 3.5 H2(g)", "rev-vdW-DF2": -2.39, "r²SCAN+rVV10": -2.54, "optB88-vdW": -2.51, "RPBE": -1.56, "range": "0.98 eV, 44% of their mean size (0.15 eV without RPBE)", "signs": "agree"}, "in_rev-vdW-DF2": {"bonded": "O to 1 Rh (×2); B to 2 Rh", "bonds_to_the_slab_Å": {"O1–Rh(s)": [2.13], "B2–Rh(s)": [2.46, 2.48], "O3–Rh(s)": [2.13]}, "own_bonds_Å": {"O1–B2": 1.29, "B2–O3": 1.29}, "bader_charge_e": -0.56, "bader_charges_e": {"O1": -1.37, "B2": 2.17, "O3": -1.37}, "work_function_eV": {"clean": 5.43, "with_it": 5.72}, "d_band_centre_of_the_bonded_atoms_when_clean_eV": -1.77, "largest_move_of_a_slab_atom_Å": 0.08, "wavenumbers_cm-1": "74 91 109 244 303 423 482 983 1773", "poses_and_their_eV_above_it_on_the_structures_mesh": [["O to 1 Rh (×2); B to 2 Rh", 0.0], ["O to 1 Rh (×2); B to 2 Rh", 0.02]], "structure_Å": "O1 0.00 0.00 2.20; B2 0.65 -1.11 2.11; O3 1.31 -2.21 2.20; Rh(s) -0.03 0.09 0.07; Rh(s) 1.36 -2.31 0.07"}, "run_times": ["a search for a fragment's poses with the learned potential PET-MAD (67 atoms): 276 s on 16 vCPUs (AMD EPYC).", "relaxations with a learned potential, and not DFT (67 atoms): 8 s on one shared H100.", "rev-vdW-DF2 relaxation of a slab, 4 runs (64 to 67 atoms): 27 to 151 s each on 16 vCPUs (AMD EPYC, Intel Xeon).", "rev-vdW-DF2 single point on a slab, with a search for lower electronic states, 3 runs (64 to 67 atoms): 21 to 429 s each on 16 vCPUs (AMD EPYC, Intel Xeon).", "r²SCAN+rVV10 single point on a slab, with a search for lower electronic states, 2 runs (64 to 67 atoms): 103 to 624 s each on 16 vCPUs (AMD EPYC, Intel Xeon).", "optB88-vdW single point on a slab, with a search for lower electronic states, 2 runs (64 to 67 atoms): 43 to 55 s each on 16 vCPUs (AMD EPYC).", "RPBE single point on a slab, with a search for lower electronic states, 2 runs (64 to 67 atoms): 26 to 56 s each on 16 vCPUs (AMD EPYC).", "rev-vdW-DF2 force constants of an adsorbate by finite differences in the DFT code (67 atoms): 322 s on 16 vCPUs (AMD EPYC)."]}